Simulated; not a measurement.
{"formula": "ZrPtAl2", "space_group": "Cmcm", "property": "electric field gradients and quadrupole couplings", "method": {"name": "r²SCAN", "program": "dft", "known_error": "These runs use's own PAW data, which differ from the ground state's."}, "notes": ["The gradients are for atoms at rest. Vzz is the tensor's principal value of largest size. A coupling is the size of eQVzz/h, for the isotope's tabulated quadrupole moment Q (Stone, IAEA, INDC(NDS)-0833, 2021).", "Spin–orbit coupling is left out, which can move the gradients at and beside Pt. In our tests it moved some heavy elements' by next to nothing, and Bi's in Bi₂Se₃ by over half.", "We haven't compared a gradient at Pt with measurement, so the known error doesn't cover it."], "caution": "Some of these results are doubtful; see the notes after them.", "structure": {"cell": {"a": 4.212, "b": 9.878, "c": 6.575}, "sites": [["Zr", "4c", 0, 0.0721, 0.25], ["Pt", "4c", 0, 0.7913, 0.25], ["Al", "8f", 0, 0.3666, 0.0497]], "relaxed_in": "r²SCAN", "starting_structure": "a calculated one from the Open Quantum Materials Database"}, "values": {"sites": {"Zr": {"Vzz_1e21_V_per_m2": -6.59, "asymmetry": 0.67, "isotope": "91Zr", "quadrupole_coupling_size_MHz": 28.0, "highest_NQR_line_MHz": 7.83}, "Pt": {"Vzz_1e21_V_per_m2": 18.6, "asymmetry": 0.18, "Vzz_axis": "along c"}, "Al": {"Vzz_1e21_V_per_m2": 1.25, "asymmetry": 0.04, "isotope": "27Al", "quadrupole_coupling_size_MHz": 4.44, "highest_NQR_line_MHz": 1.33}}}, "ground_state": {"method": "r²SCAN", "program": "dft", "energy_above_hull_meV_per_atom": 30, "magnetic_order": "none"}, "notes_on_the_results": {"notes": ["By Löwdin's projections in the DFT code, Pt's d orbitals hold 8.96 electrons, and dxy + dx²−y² − (dxz + dyz)/2 − dz² is 0.00, with z along the axis of Vzz. These counts move charge from anions to cations, so they compare only between sites with like neighbours, and to about 0.03 electron. A positive imbalance makes Vzz more positive, but uneven p orbitals, which aren't counted, often outweigh it.", "The gradient at Pt is what is left of large parts that cancel.", "At Zr and Al, a coarser mesh of k-points may change the gradient by up to a quarter, or by 0.04 × 10²¹ V/m² where it is small."]}, "run_times": {"this_property": ["r²SCAN single point with electric field gradients (8 atoms, 3,000 k-points): 2.8 min on 4 vCPUs (Intel Xeon).", "r²SCAN single point with electric field gradients on a coarser k-mesh as a check (8 atoms, 1,350 k-points): 27 s on 4 vCPUs (Intel Xeon).", "r²SCAN single point (8 atoms, 648 k-points): 20 s on 4 vCPUs (AMD EPYC).", "Together these used 14 vCPU-minutes."]}}